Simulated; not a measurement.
{"series": "A film of wurtzite AlN (0001), 8 cation planes thick, at the polar bulk's lattice, on Pt(111) and under a second electrode", "what_changes": "the top electrode", "about": "These values are gathered from the members' own records, and the series may have further members that aren't given here. A pair of members is compared in the methods that have both. The methods disagree on it if two put it in opposite orders, each by more than any stated margin, and it's otherwise too close to tell if one is within that margin. Signs are counted likewise. A percentage is null where the mean size is within the margin. Agreement between methods doesn't show that they're right.", "quantities": [{"quantity": "the electron barrier at the top electrode, with the polarisation pointing towards it, with HSE06's band edges, in eV", "methods_and_checks": ["Each is a shorted, periodic stack at 0 K, relaxed in r²SCAN+rVV10 in VASP from one domain, with interfaces that the learned potential PET-MAD proposed. The other methods are single points on that structure. The electrodes are strained onto the film, by amounts and in cells that can differ between members. An alloy is one ordered arrangement. A stack with an electrode of pure Fe, Co or Ni has collinear spin, and any other has no spin, even if it's magnetic. A barrier is the distance from the Fermi level to the film's band edge, extrapolated to its outermost cations along the straight line of the electrostatic potential at its middle's atoms, whose slope is the field. In a polar (001) fluorite that line is fitted with a tail from each face, which falls to 31% a plane, so its field is the one that the middle would have without the faces' distortions. The values with HSE06's edges are r²SCAN+rVV10's, moved by HSE06's shift of the edge in the film's bulk, so for one bulk their changes are r²SCAN+rVV10's own. These ideal interfaces miss our marks against measured ones, which are rough, oxidised and full of defects. Our 52 barriers with HSE06's edges are a mean of 0.6 eV (28%) off, counting three that we couldn't calculate as wholly wrong, and their changes between electrodes 0.47 eV (94%), with 71% of signs right. In GaN the Fermi level always came out too near the valence band, by up to 1.2 eV. In our own tests, HSE06 in the whole stack differed from its edges alone by a mean of 0.15 eV, and by up to 0.7 (25%). An electrode twice as thick moved two stacks' barriers by up to 0.07 eV (3%), and Quantum ESPRESSO matched VASP's PBEsol barriers to a mean of 0.01 eV (under 1%). Faces of nearly the same energy can have very different barriers, and the search can miss a lower one. Between HfO₂, Hf₀.₅Zr₀.₅O₂ and ZrO₂ on one electrode, beyond the usual shift between those films, 30% of the barriers differed by over 0.25 eV (14% of their mean), and the worst by 2.5 eV, which can reverse the change on switching. So such a difference may come from the face that was found, and not from the film or electrode."], "members": [{"member": "Pt(111)", "note": "Its cell has 25 Å², with an electrode strained by up to 3%. It has doubts on a distorted electrode.", "HSE06's edges on r²SCAN+rVV10's line-up": 3.56}, {"member": "Ti-ended TiN(111)", "note": "Its cell has 25 Å², with an electrode strained by up to 4%. The film is reconstructed at the face that the polarisation points towards, which can move a barrier by several tenths of an eV. It has doubts on a distorted electrode.", "HSE06's edges on r²SCAN+rVV10's line-up": 2.67}, {"member": "W(110)", "note": "Its cell has 75 Å², with an electrode strained by up to 4%. It has doubts on a distorted electrode.", "HSE06's edges on r²SCAN+rVV10's line-up": 2.74}]}, {"quantity": "the electron barrier at the top electrode, with the polarisation pointing towards it, in eV", "methods_and_checks": ["Each is a shorted, periodic stack at 0 K, relaxed in r²SCAN+rVV10 in VASP from one domain, with interfaces that the learned potential PET-MAD proposed. The other methods are single points on that structure. The electrodes are strained onto the film, by amounts and in cells that can differ between members. An alloy is one ordered arrangement. A stack with an electrode of pure Fe, Co or Ni has collinear spin, and any other has no spin, even if it's magnetic. A barrier is the distance from the Fermi level to the film's band edge, extrapolated to its outermost cations along the straight line of the electrostatic potential at its middle's atoms, whose slope is the field. In a polar (001) fluorite that line is fitted with a tail from each face, which falls to 31% a plane, so its field is the one that the middle would have without the faces' distortions. These ideal interfaces miss our marks against measured ones, which are rough, oxidised and full of defects. Our 52 barriers with HSE06's edges are a mean of 0.6 eV (28%) off, counting three that we couldn't calculate as wholly wrong, and their changes between electrodes 0.47 eV (94%), with 71% of signs right. In GaN the Fermi level always came out too near the valence band, by up to 1.2 eV. In our own tests, HSE06 in the whole stack differed from its edges alone by a mean of 0.15 eV, and by up to 0.7 (25%). An electrode twice as thick moved two stacks' barriers by up to 0.07 eV (3%), and Quantum ESPRESSO matched VASP's PBEsol barriers to a mean of 0.01 eV (under 1%). Faces of nearly the same energy can have very different barriers, and the search can miss a lower one. Between HfO₂, Hf₀.₅Zr₀.₅O₂ and ZrO₂ on one electrode, beyond the usual shift between those films, 30% of the barriers differed by over 0.25 eV (14% of their mean), and the worst by 2.5 eV, which can reverse the change on switching. So such a difference may come from the face that was found, and not from the film or electrode."], "members": [{"member": "Pt(111)", "note": "Its cell has 25 Å², with an electrode strained by up to 3%. It has doubts on a distorted electrode.", "r²SCAN+rVV10": 3.47, "PBEsol": 2.95, "LDA": 3.03, "RPBE": 3.02, "TASK": 4.4}, {"member": "Ti-ended TiN(111)", "note": "Its cell has 25 Å², with an electrode strained by up to 4%. The film is reconstructed at the face that the polarisation points towards, which can move a barrier by several tenths of an eV. It has doubts on a distorted electrode.", "r²SCAN+rVV10": 2.58, "PBEsol": 2.15, "LDA": 2.24, "RPBE": 2.23, "TASK": 3.38}, {"member": "W(110)", "note": "Its cell has 75 Å², with an electrode strained by up to 4%. It has doubts on a distorted electrode.", "r²SCAN+rVV10": 2.64, "PBEsol": 2.17, "LDA": 2.26, "RPBE": 2.26, "TASK": 3.44}], "agreement": {"margin": 0.05, "all methods": {"on_each_member's_sign": {"agree": 3, "disagree": 0}, "on_each_pair's_order": {"agree": 2, "disagree": 0, "too_close_to_tell": 1}}, "PBEsol against r²SCAN+rVV10": {"on_each_member's_sign": {"agree": 3, "disagree": 0}, "on_each_pair's_order": {"agree": 2, "disagree": 0, "too_close_to_tell": 1}, "mean_difference": -0.473, "mean_absolute_difference_as_percent_of_the_mean_size": 16.3, "mean_absolute_difference_in_changes_between_members_as_percent_of_their_mean_size": 10.1}, "LDA against r²SCAN+rVV10": {"on_each_member's_sign": {"agree": 3, "disagree": 0}, "on_each_pair's_order": {"agree": 2, "disagree": 0, "too_close_to_tell": 1}, "mean_difference": -0.387, "mean_absolute_difference_as_percent_of_the_mean_size": 13.3, "mean_absolute_difference_in_changes_between_members_as_percent_of_their_mean_size": 11.2}, "RPBE against r²SCAN+rVV10": {"on_each_member's_sign": {"agree": 3, "disagree": 0}, "on_each_pair's_order": {"agree": 2, "disagree": 0, "too_close_to_tell": 1}, "mean_difference": -0.393, "mean_absolute_difference_as_percent_of_the_mean_size": 13.6, "mean_absolute_difference_in_changes_between_members_as_percent_of_their_mean_size": 11.2}, "TASK against r²SCAN+rVV10": {"on_each_member's_sign": {"agree": 3, "disagree": 0}, "on_each_pair's_order": {"agree": 3, "disagree": 0}, "mean_difference": 0.843, "mean_absolute_difference_as_percent_of_the_mean_size": 29.1, "mean_absolute_difference_in_changes_between_members_as_percent_of_their_mean_size": 14.6}}}, {"quantity": "the electron barrier at the top electrode, with the polarisation pointing away from it, with HSE06's band edges, in eV", "methods_and_checks": ["Each is a shorted, periodic stack at 0 K, relaxed in r²SCAN+rVV10 in VASP from one domain, with interfaces that the learned potential PET-MAD proposed. The other methods are single points on that structure. The electrodes are strained onto the film, by amounts and in cells that can differ between members. An alloy is one ordered arrangement. A stack with an electrode of pure Fe, Co or Ni has collinear spin, and any other has no spin, even if it's magnetic. A barrier is the distance from the Fermi level to the film's band edge, extrapolated to its outermost cations along the straight line of the electrostatic potential at its middle's atoms, whose slope is the field. In a polar (001) fluorite that line is fitted with a tail from each face, which falls to 31% a plane, so its field is the one that the middle would have without the faces' distortions. The values with HSE06's edges are r²SCAN+rVV10's, moved by HSE06's shift of the edge in the film's bulk, so for one bulk their changes are r²SCAN+rVV10's own. These ideal interfaces miss our marks against measured ones, which are rough, oxidised and full of defects. Our 52 barriers with HSE06's edges are a mean of 0.6 eV (28%) off, counting three that we couldn't calculate as wholly wrong, and their changes between electrodes 0.47 eV (94%), with 71% of signs right. In GaN the Fermi level always came out too near the valence band, by up to 1.2 eV. In our own tests, HSE06 in the whole stack differed from its edges alone by a mean of 0.15 eV, and by up to 0.7 (25%). An electrode twice as thick moved two stacks' barriers by up to 0.07 eV (3%), and Quantum ESPRESSO matched VASP's PBEsol barriers to a mean of 0.01 eV (under 1%). Faces of nearly the same energy can have very different barriers, and the search can miss a lower one. Between HfO₂, Hf₀.₅Zr₀.₅O₂ and ZrO₂ on one electrode, beyond the usual shift between those films, 30% of the barriers differed by over 0.25 eV (14% of their mean), and the worst by 2.5 eV, which can reverse the change on switching. So such a difference may come from the face that was found, and not from the film or electrode."], "members": [{"member": "Pt(111)", "note": "Its cell has 25 Å², with an electrode strained by up to 3%. It has doubts on a distorted electrode.", "HSE06's edges on r²SCAN+rVV10's line-up": 3.57}, {"member": "Ti-ended TiN(111)", "note": "Its cell has 25 Å², with an electrode strained by up to 4%. The film is reconstructed at the face that the polarisation points towards, which can move a barrier by several tenths of an eV. It has doubts on a distorted electrode.", "HSE06's edges on r²SCAN+rVV10's line-up": 2.24}, {"member": "W(110)", "note": "Its cell has 75 Å², with an electrode strained by up to 4%. It has doubts on a distorted electrode.", "HSE06's edges on r²SCAN+rVV10's line-up": 2.79}]}, {"quantity": "the electron barrier at the top electrode, with the polarisation pointing away from it, in eV", "methods_and_checks": ["Each is a shorted, periodic stack at 0 K, relaxed in r²SCAN+rVV10 in VASP from one domain, with interfaces that the learned potential PET-MAD proposed. The other methods are single points on that structure. The electrodes are strained onto the film, by amounts and in cells that can differ between members. An alloy is one ordered arrangement. A stack with an electrode of pure Fe, Co or Ni has collinear spin, and any other has no spin, even if it's magnetic. A barrier is the distance from the Fermi level to the film's band edge, extrapolated to its outermost cations along the straight line of the electrostatic potential at its middle's atoms, whose slope is the field. In a polar (001) fluorite that line is fitted with a tail from each face, which falls to 31% a plane, so its field is the one that the middle would have without the faces' distortions. These ideal interfaces miss our marks against measured ones, which are rough, oxidised and full of defects. Our 52 barriers with HSE06's edges are a mean of 0.6 eV (28%) off, counting three that we couldn't calculate as wholly wrong, and their changes between electrodes 0.47 eV (94%), with 71% of signs right. In GaN the Fermi level always came out too near the valence band, by up to 1.2 eV. In our own tests, HSE06 in the whole stack differed from its edges alone by a mean of 0.15 eV, and by up to 0.7 (25%). An electrode twice as thick moved two stacks' barriers by up to 0.07 eV (3%), and Quantum ESPRESSO matched VASP's PBEsol barriers to a mean of 0.01 eV (under 1%). Faces of nearly the same energy can have very different barriers, and the search can miss a lower one. Between HfO₂, Hf₀.₅Zr₀.₅O₂ and ZrO₂ on one electrode, beyond the usual shift between those films, 30% of the barriers differed by over 0.25 eV (14% of their mean), and the worst by 2.5 eV, which can reverse the change on switching. So such a difference may come from the face that was found, and not from the film or electrode."], "members": [{"member": "Pt(111)", "note": "Its cell has 25 Å², with an electrode strained by up to 3%. It has doubts on a distorted electrode.", "r²SCAN+rVV10": 3.48, "PBEsol": 2.98, "LDA": 3.09, "RPBE": 3.03, "TASK": 4.39}, {"member": "Ti-ended TiN(111)", "note": "Its cell has 25 Å², with an electrode strained by up to 4%. The film is reconstructed at the face that the polarisation points towards, which can move a barrier by several tenths of an eV. It has doubts on a distorted electrode.", "r²SCAN+rVV10": 2.14, "PBEsol": 1.83, "LDA": 1.95, "RPBE": 1.86, "TASK": 2.77}, {"member": "W(110)", "note": "Its cell has 75 Å², with an electrode strained by up to 4%. It has doubts on a distorted electrode.", "r²SCAN+rVV10": 2.7, "PBEsol": 2.23, "LDA": 2.32, "RPBE": 2.3, "TASK": 3.49}], "agreement": {"margin": 0.05, "all methods": {"on_each_member's_sign": {"agree": 3, "disagree": 0}, "on_each_pair's_order": {"agree": 3, "disagree": 0}}, "PBEsol against r²SCAN+rVV10": {"on_each_member's_sign": {"agree": 3, "disagree": 0}, "on_each_pair's_order": {"agree": 3, "disagree": 0}, "mean_difference": -0.427, "mean_absolute_difference_as_percent_of_the_mean_size": 15.4, "mean_absolute_difference_in_changes_between_members_as_percent_of_their_mean_size": 14.2}, "LDA against r²SCAN+rVV10": {"on_each_member's_sign": {"agree": 3, "disagree": 0}, "on_each_pair's_order": {"agree": 3, "disagree": 0}, "mean_difference": -0.32, "mean_absolute_difference_as_percent_of_the_mean_size": 11.5, "mean_absolute_difference_in_changes_between_members_as_percent_of_their_mean_size": 14.9}, "RPBE against r²SCAN+rVV10": {"on_each_member's_sign": {"agree": 3, "disagree": 0}, "on_each_pair's_order": {"agree": 3, "disagree": 0}, "mean_difference": -0.377, "mean_absolute_difference_as_percent_of_the_mean_size": 13.6, "mean_absolute_difference_in_changes_between_members_as_percent_of_their_mean_size": 12.7}, "TASK against r²SCAN+rVV10": {"on_each_member's_sign": {"agree": 3, "disagree": 0}, "on_each_pair's_order": {"agree": 3, "disagree": 0}, "mean_difference": 0.777, "mean_absolute_difference_as_percent_of_the_mean_size": 28.0, "mean_absolute_difference_in_changes_between_members_as_percent_of_their_mean_size": 20.9}}}, {"quantity": "the upward polarisation in the film's middle, as a share of the bulk's at the same strain, after relaxing from the upward state", "methods_and_checks": ["Each is a shorted, periodic stack at 0 K, relaxed in r²SCAN+rVV10 in VASP from one domain, with interfaces that the learned potential PET-MAD proposed. The other methods are single points on that structure. The electrodes are strained onto the film, by amounts and in cells that can differ between members. An alloy is one ordered arrangement. A stack with an electrode of pure Fe, Co or Ni has collinear spin, and any other has no spin, even if it's magnetic. The barriers' changes on switching also miss our mark. Eight are a mean of 0.7 eV (130%) from measured ones, which is worse than guessing no change. SrRuO₃'s screening length on BaTiO₃ is 2.1 and 3.4 times two measured ones. An electrode twice as thick moved two stacks' changes by 0.05 eV (14 and 10%). Faces of nearly the same energy can have very different barriers, and the search can miss a lower one. Between HfO₂, Hf₀.₅Zr₀.₅O₂ and ZrO₂ on one electrode, beyond the usual shift between those films, 30% of the barriers differed by over 0.25 eV (14% of their mean), and the worst by 2.5 eV, which can reverse the change on switching. So such a difference may come from the face that was found, and not from the film or electrode."], "members": [{"member": "Pt(111)", "note": "Its cell has 25 Å², with an electrode strained by up to 3%. It has doubts on a distorted electrode.", "r²SCAN+rVV10": 1.0}, {"member": "Ti-ended TiN(111)", "note": "Its cell has 25 Å², with an electrode strained by up to 4%. The film is reconstructed at the face that the polarisation points towards, which can move a barrier by several tenths of an eV. It has doubts on a distorted electrode.", "r²SCAN+rVV10": 0.98}, {"member": "W(110)", "note": "Its cell has 75 Å², with an electrode strained by up to 4%. It has doubts on a distorted electrode.", "r²SCAN+rVV10": 0.98}]}, {"quantity": "the top electrode's electron barrier with the polarisation pointing away from it, less that with it pointing towards it, in eV", "methods_and_checks": ["Each is a shorted, periodic stack at 0 K, relaxed in r²SCAN+rVV10 in VASP from one domain, with interfaces that the learned potential PET-MAD proposed. The other methods are single points on that structure. The electrodes are strained onto the film, by amounts and in cells that can differ between members. An alloy is one ordered arrangement. A stack with an electrode of pure Fe, Co or Ni has collinear spin, and any other has no spin, even if it's magnetic. A barrier is the distance from the Fermi level to the film's band edge, extrapolated to its outermost cations along the straight line of the electrostatic potential at its middle's atoms, whose slope is the field. In a polar (001) fluorite that line is fitted with a tail from each face, which falls to 31% a plane, so its field is the one that the middle would have without the faces' distortions. A cubic electrode on a perovskite starts from one registry in both polarities, and otherwise each polarity has its own lowest interfaces. A change in their bonding can outweigh the imperfect screening, and reverse the sign. The barriers' changes on switching also miss our mark. Eight are a mean of 0.7 eV (130%) from measured ones, which is worse than guessing no change. SrRuO₃'s screening length on BaTiO₃ is 2.1 and 3.4 times two measured ones. An electrode twice as thick moved two stacks' changes by 0.05 eV (14 and 10%). Faces of nearly the same energy can have very different barriers, and the search can miss a lower one. Between HfO₂, Hf₀.₅Zr₀.₅O₂ and ZrO₂ on one electrode, beyond the usual shift between those films, 30% of the barriers differed by over 0.25 eV (14% of their mean), and the worst by 2.5 eV, which can reverse the change on switching. So such a difference may come from the face that was found, and not from the film or electrode."], "members": [{"member": "Pt(111)", "note": "Its cell has 25 Å², with an electrode strained by up to 3%. It has doubts on a distorted electrode.", "r²SCAN+rVV10": 0.01, "PBEsol": 0.03, "LDA": 0.06, "RPBE": 0.02, "TASK": 0.0}, {"member": "Ti-ended TiN(111)", "note": "Its cell has 25 Å², with an electrode strained by up to 4%. The film is reconstructed at the face that the polarisation points towards, which can move a barrier by several tenths of an eV. It has doubts on a distorted electrode.", "r²SCAN+rVV10": -0.43, "PBEsol": -0.32, "LDA": -0.29, "RPBE": -0.37, "TASK": -0.61}, {"member": "W(110)", "note": "Its cell has 75 Å², with an electrode strained by up to 4%. It has doubts on a distorted electrode.", "r²SCAN+rVV10": 0.05, "PBEsol": 0.05, "LDA": 0.06, "RPBE": 0.03, "TASK": 0.05}], "agreement": {"margin": 0.05, "all methods": {"on_each_member's_sign": {"agree": 1, "disagree": 0, "too_close_to_tell": 2}, "on_each_pair's_order": {"agree": 2, "disagree": 0, "too_close_to_tell": 1}}, "PBEsol against r²SCAN+rVV10": {"on_each_member's_sign": {"agree": 1, "disagree": 0, "too_close_to_tell": 2}, "on_each_pair's_order": {"agree": 2, "disagree": 0, "too_close_to_tell": 1}, "mean_difference": 0.0433, "mean_absolute_difference_as_percent_of_the_mean_size": 26.5, "mean_absolute_difference_in_changes_between_members_as_percent_of_their_mean_size": 22.9}, "LDA against r²SCAN+rVV10": {"on_each_member's_sign": {"agree": 1, "disagree": 0, "too_close_to_tell": 2}, "on_each_pair's_order": {"agree": 2, "disagree": 0, "too_close_to_tell": 1}, "mean_difference": 0.0667, "mean_absolute_difference_as_percent_of_the_mean_size": 40.8, "mean_absolute_difference_in_changes_between_members_as_percent_of_their_mean_size": 27.1}, "RPBE against r²SCAN+rVV10": {"on_each_member's_sign": {"agree": 1, "disagree": 0, "too_close_to_tell": 2}, "on_each_pair's_order": {"agree": 2, "disagree": 0, "too_close_to_tell": 1}, "mean_difference": 0.0167, "mean_absolute_difference_as_percent_of_the_mean_size": 18.4, "mean_absolute_difference_in_changes_between_members_as_percent_of_their_mean_size": 16.7}, "TASK against r²SCAN+rVV10": {"on_each_member's_sign": {"agree": 1, "disagree": 0, "too_close_to_tell": 2}, "on_each_pair's_order": {"agree": 2, "disagree": 0, "too_close_to_tell": 1}, "mean_difference": -0.0633, "mean_absolute_difference_as_percent_of_the_mean_size": 38.8, "mean_absolute_difference_in_changes_between_members_as_percent_of_their_mean_size": 37.5}}}, {"quantity": "the top electrode's effective screening length, in Å", "methods_and_checks": ["Each is a shorted, periodic stack at 0 K, relaxed in r²SCAN+rVV10 in VASP from one domain, with interfaces that the learned potential PET-MAD proposed. The other methods are single points on that structure. The electrodes are strained onto the film, by amounts and in cells that can differ between members. An alloy is one ordered arrangement. A stack with an electrode of pure Fe, Co or Ni has collinear spin, and any other has no spin, even if it's magnetic. A barrier is the distance from the Fermi level to the film's band edge, extrapolated to its outermost cations along the straight line of the electrostatic potential at its middle's atoms, whose slope is the field. In a polar (001) fluorite that line is fitted with a tail from each face, which falls to 31% a plane, so its field is the one that the middle would have without the faces' distortions. The effective screening length is ε₀ times the barrier's change on switching, over the displacement field's. A cubic electrode on a perovskite starts from one registry in both polarities, and otherwise each polarity has its own lowest interfaces. A change in their bonding can outweigh the imperfect screening, and reverse the sign. The barriers' changes on switching also miss our mark. Eight are a mean of 0.7 eV (130%) from measured ones, which is worse than guessing no change. SrRuO₃'s screening length on BaTiO₃ is 2.1 and 3.4 times two measured ones. An electrode twice as thick moved two stacks' changes by 0.05 eV (14 and 10%). Faces of nearly the same energy can have very different barriers, and the search can miss a lower one. Between HfO₂, Hf₀.₅Zr₀.₅O₂ and ZrO₂ on one electrode, beyond the usual shift between those films, 30% of the barriers differed by over 0.25 eV (14% of their mean), and the worst by 2.5 eV, which can reverse the change on switching. So such a difference may come from the face that was found, and not from the film or electrode."], "members": [{"member": "Pt(111)", "note": "Its cell has 25 Å², with an electrode strained by up to 3%. It has doubts on a distorted electrode.", "r²SCAN+rVV10": 0.0}, {"member": "Ti-ended TiN(111)", "note": "Its cell has 25 Å², with an electrode strained by up to 4%. The film is reconstructed at the face that the polarisation points towards, which can move a barrier by several tenths of an eV. It has doubts on a distorted electrode.", "r²SCAN+rVV10": -0.014}, {"member": "W(110)", "note": "Its cell has 75 Å², with an electrode strained by up to 4%. It has doubts on a distorted electrode.", "r²SCAN+rVV10": 0.002}]}, {"quantity": "the downward polarisation in the film's middle, as a share of the bulk's at the same strain, after relaxing from the downward state", "methods_and_checks": ["Each is a shorted, periodic stack at 0 K, relaxed in r²SCAN+rVV10 in VASP from one domain, with interfaces that the learned potential PET-MAD proposed. The other methods are single points on that structure. The electrodes are strained onto the film, by amounts and in cells that can differ between members. An alloy is one ordered arrangement. A stack with an electrode of pure Fe, Co or Ni has collinear spin, and any other has no spin, even if it's magnetic. The barriers' changes on switching also miss our mark. Eight are a mean of 0.7 eV (130%) from measured ones, which is worse than guessing no change. SrRuO₃'s screening length on BaTiO₃ is 2.1 and 3.4 times two measured ones. An electrode twice as thick moved two stacks' changes by 0.05 eV (14 and 10%). Faces of nearly the same energy can have very different barriers, and the search can miss a lower one. Between HfO₂, Hf₀.₅Zr₀.₅O₂ and ZrO₂ on one electrode, beyond the usual shift between those films, 30% of the barriers differed by over 0.25 eV (14% of their mean), and the worst by 2.5 eV, which can reverse the change on switching. So such a difference may come from the face that was found, and not from the film or electrode."], "members": [{"member": "Ti-ended TiN(111)", "note": "Its cell has 25 Å², with an electrode strained by up to 4%. The film is reconstructed at the face that the polarisation points towards, which can move a barrier by several tenths of an eV. It has doubts on a distorted electrode.", "r²SCAN+rVV10": 1.02}, {"member": "W(110)", "note": "Its cell has 75 Å², with an electrode strained by up to 4%. It has doubts on a distorted electrode.", "r²SCAN+rVV10": 1.01}]}, {"quantity": "the built-in voltage, as the top's electron barrier less the bottom's at no displacement field, in V", "methods_and_checks": ["Each is a shorted, periodic stack at 0 K, relaxed in r²SCAN+rVV10 in VASP from one domain, with interfaces that the learned potential PET-MAD proposed. The other methods are single points on that structure. The electrodes are strained onto the film, by amounts and in cells that can differ between members. An alloy is one ordered arrangement. A stack with an electrode of pure Fe, Co or Ni has collinear spin, and any other has no spin, even if it's magnetic. A barrier is the distance from the Fermi level to the film's band edge, extrapolated to its outermost cations along the straight line of the electrostatic potential at its middle's atoms, whose slope is the field. In a polar (001) fluorite that line is fitted with a tail from each face, which falls to 31% a plane, so its field is the one that the middle would have without the faces' distortions. The four built-in voltages that we checked against measurements were a mean of 1.3 V (about 190%) off, and two had the wrong sign. Faces of nearly the same energy can have very different barriers, and the search can miss a lower one. Between HfO₂, Hf₀.₅Zr₀.₅O₂ and ZrO₂ on one electrode, beyond the usual shift between those films, 30% of the barriers differed by over 0.25 eV (14% of their mean), and the worst by 2.5 eV, which can reverse the change on switching. So such a difference may come from the face that was found, and not from the film or electrode."], "members": [{"member": "Ti-ended TiN(111)", "note": "Its cell has 25 Å², with an electrode strained by up to 4%. The film is reconstructed at the face that the polarisation points towards, which can move a barrier by several tenths of an eV. It has doubts on a distorted electrode.", "r²SCAN+rVV10": -1.11, "PBEsol": -0.97, "LDA": -0.97, "RPBE": -0.98, "TASK": -1.3}, {"member": "W(110)", "note": "Its cell has 75 Å², with an electrode strained by up to 4%. It has doubts on a distorted electrode.", "r²SCAN+rVV10": -0.76, "PBEsol": -0.73, "LDA": -0.74, "RPBE": -0.72, "TASK": -0.87}], "agreement": {"margin": 0.05, "all methods": {"on_each_member's_sign": {"agree": 2, "disagree": 0}, "on_each_pair's_order": {"agree": 1, "disagree": 0}}, "PBEsol against r²SCAN+rVV10": {"on_each_member's_sign": {"agree": 2, "disagree": 0}, "on_each_pair's_order": {"agree": 1, "disagree": 0}, "mean_difference": 0.085, "mean_absolute_difference_as_percent_of_the_mean_size": 9.1, "mean_absolute_difference_in_changes_between_members_as_percent_of_their_mean_size": 31.4}, "LDA against r²SCAN+rVV10": {"on_each_member's_sign": {"agree": 2, "disagree": 0}, "on_each_pair's_order": {"agree": 1, "disagree": 0}, "mean_difference": 0.08, "mean_absolute_difference_as_percent_of_the_mean_size": 8.6, "mean_absolute_difference_in_changes_between_members_as_percent_of_their_mean_size": 34.3}, "RPBE against r²SCAN+rVV10": {"on_each_member's_sign": {"agree": 2, "disagree": 0}, "on_each_pair's_order": {"agree": 1, "disagree": 0}, "mean_difference": 0.085, "mean_absolute_difference_as_percent_of_the_mean_size": 9.1, "mean_absolute_difference_in_changes_between_members_as_percent_of_their_mean_size": 25.7}, "TASK against r²SCAN+rVV10": {"on_each_member's_sign": {"agree": 2, "disagree": 0}, "on_each_pair's_order": {"agree": 1, "disagree": 0}, "mean_difference": -0.15, "mean_absolute_difference_as_percent_of_the_mean_size": 16.0, "mean_absolute_difference_in_changes_between_members_as_percent_of_their_mean_size": 22.9}}}, {"quantity": "the energy polarised upwards less downwards, in J/m²", "methods_and_checks": ["Each is a shorted, periodic stack at 0 K, relaxed in r²SCAN+rVV10 in VASP from one domain, with interfaces that the learned potential PET-MAD proposed. The other methods are single points on that structure. The electrodes are strained onto the film, by amounts and in cells that can differ between members. An alloy is one ordered arrangement. A stack with an electrode of pure Fe, Co or Ni has collinear spin, and any other has no spin, even if it's magnetic. These energies have no measured values to be checked against. Faces of nearly the same energy can have very different barriers, and the search can miss a lower one. Between HfO₂, Hf₀.₅Zr₀.₅O₂ and ZrO₂ on one electrode, beyond the usual shift between those films, 30% of the barriers differed by over 0.25 eV (14% of their mean), and the worst by 2.5 eV, which can reverse the change on switching. So such a difference may come from the face that was found, and not from the film or electrode."], "members": [{"member": "Ti-ended TiN(111)", "note": "Its cell has 25 Å², with an electrode strained by up to 4%. The film is reconstructed at the face that the polarisation points towards, which can move a barrier by several tenths of an eV. It has doubts on a distorted electrode.", "r²SCAN+rVV10": 3.23, "PBEsol": 3.16, "LDA": 3.26, "RPBE": 3.13}, {"member": "W(110)", "note": "Its cell has 75 Å², with an electrode strained by up to 4%. It has doubts on a distorted electrode.", "r²SCAN+rVV10": 2.8, "PBEsol": 2.76, "LDA": 2.82, "RPBE": 2.67}], "agreement": {"margin": 0.03, "all methods": {"on_each_member's_sign": {"agree": 2, "disagree": 0}, "on_each_pair's_order": {"agree": 1, "disagree": 0}}, "PBEsol against r²SCAN+rVV10": {"on_each_member's_sign": {"agree": 2, "disagree": 0}, "on_each_pair's_order": {"agree": 1, "disagree": 0}, "mean_difference": -0.055, "mean_absolute_difference_as_percent_of_the_mean_size": 1.8, "mean_absolute_difference_in_changes_between_members_as_percent_of_their_mean_size": 7.0}, "LDA against r²SCAN+rVV10": {"on_each_member's_sign": {"agree": 2, "disagree": 0}, "on_each_pair's_order": {"agree": 1, "disagree": 0}, "mean_difference": 0.025, "mean_absolute_difference_as_percent_of_the_mean_size": 0.8, "mean_absolute_difference_in_changes_between_members_as_percent_of_their_mean_size": 2.3}, "RPBE against r²SCAN+rVV10": {"on_each_member's_sign": {"agree": 2, "disagree": 0}, "on_each_pair's_order": {"agree": 1, "disagree": 0}, "mean_difference": -0.115, "mean_absolute_difference_as_percent_of_the_mean_size": 3.8, "mean_absolute_difference_in_changes_between_members_as_percent_of_their_mean_size": 7.0}}}]}